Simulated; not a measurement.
{"formula": "Na2UO4", "space_group": "Cmmm", "property": "electric field gradients and quadrupole couplings", "method": {"name": "r²SCAN", "program": "dft", "known_error": "In our tests on 74 crystals, 83 quadrupole couplings of various elements lay typically 10% from the measured ones, and within 25% four times in five, though small ones can be far off."}, "notes": ["The gradients are for atoms at rest. Vzz is the tensor's principal value of largest size. A coupling is the size of eQVzz/h, for the isotope's tabulated quadrupole moment Q (Stone, IAEA, INDC(NDS)-0833, 2021). A site's number counts its element's sites in the structure's order. The gradients are calculated with harder PAW data than usual, which can change the gradients at elements other than U by about a tenth.", "Spin–orbit coupling is left out, which can move the gradients at and beside U. In our tests it moved some heavy elements' by next to nothing, and Bi's in Bi₂Se₃ by over half.", "The remaining notes are on the crystal's structure and ground state.", "Where empty 5f levels set the gap, that in r²SCAN can be far narrower than a hybrid functional's, and we haven't tested it against measurement.", "With spin–orbit coupling a gap in r²SCAN is usually too narrow, so it needn't be nearer the real one than the gap without."], "caution": "Some of these results are doubtful; see the notes after them.", "structure": {"cell": {"a": 6.679, "b": 9.696, "c": 3.491}, "sites": [["Na", "4e", 0.25, 0.25, 0], ["U", "2c", 0.5, 0, 0.5], ["O", "4g", 0.306, 0, 0], ["O", "4j", 0, 0.3004, 0.5]], "relaxed_in": "r²SCAN", "starting_structure": "a calculated one from the Materials Project"}, "values": {"sites": {"Na": {"Vzz_1e21_V_per_m2": -0.75, "asymmetry": 0.98, "isotope": "23Na", "quadrupole_coupling_size_MHz": 1.88, "highest_NQR_line_MHz": 1.08}, "U": {"Vzz_1e21_V_per_m2": -85.4, "asymmetry": 0.15, "Vzz_axis": "along c"}, "O1": {"Vzz_1e21_V_per_m2": -2.54, "asymmetry": 0.09, "isotope": "17O", "quadrupole_coupling_size_MHz": 1.57, "highest_NQR_line_MHz": 0.47}, "O2": {"Vzz_1e21_V_per_m2": -1.37, "asymmetry": 0.67, "isotope": "17O", "quadrupole_coupling_size_MHz": 0.848, "highest_NQR_line_MHz": 0.237}}}, "ground_state": {"method": "r²SCAN", "program": "dft", "energy_above_hull_meV_per_atom": 56, "magnetic_order": "none"}, "notes_on_the_results": {"notes": ["Where the asymmetry is near 1, Vzz's sign and axis say little.", "The remaining notes are on the crystal's structure and ground state.", "The crystal lies 56 meV per atom above another structure of this formula, one from the Materials Project in space group Pbam."]}, "run_times": {"this_property": ["r²SCAN single point with electric field gradients (7 atoms, 336 k-points, 800 eV cutoff): 78 s on 4 vCPUs (Intel Xeon)."]}}